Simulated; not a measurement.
{"material": "InP/MgS₀.₁₂₅Se₀.₈₇₅ on InP(110)", "family": "junctions between semiconductors of different families", "design": {"substrate": "InP", "face": "110", "first": "InP", "second": "MgS0.125Se0.875"}, "junction": "InP/MgS₀.₁₂₅Se₀.₈₇₅ on InP(110)", "substrate": "InP", "face": "110", "method": "VASP. Each layer is strained to the substrate's lattice and relaxed in r²SCAN+rVV10. Its band edges are HSE06's, plus the shift that spin–orbit coupling gives the valence edge in r²SCAN. A superlattice of the two, relaxed in r²SCAN, lines them up. An alloy's conduction edge is the centre of its lowest unfolded valley. Its valence edge comes from the centre of its cell's three top levels, split again by the standard three-band formula, with its parents' calculated splitting under this strain and the cell's own strength of spin–orbit coupling.", "check_against_measurements": {"summary": "Against 14 measured junctions between families, the barrier for holes missed by 0.38 eV on average and by up to 0.75. Ten have germanium or its tin alloy as one side, six of them from one laboratory, and all ten steps came out too large in size. Only two join a III–V to a II–VI, and both came out about 0.2 eV too small. The other two, with silicon and copper chloride, came out 0.6 eV too small, and silicon-rich layers were left out of these rules after that was seen. Ten were measured on (001), where the offset depends on the interface's make-up, and all were calculated on (110). Barriers for electrons missed by 0.34 on average, their changes were no better than predicting none, and the gaps weren't scored.", "properties": {"barrier for holes": {"bar": "missed, with values 0.38 eV off on average against a bar of 0.34, though its error in a change is 0.17 where predicting no change has 0.49", "least_change_taken_as_resolved": "0.65 eV"}}, "failed": {"barrier for electrons": "an error in a change of 0.34 eV, against a bar of 0.17 and 0.33 for predicting no change"}}, "limits": "The atoms are at rest and the interfaces abrupt. Each layer is taken as coherent and uniform, whether or not it could be grown so. This method's gaps are mostly too small, by up to about 0.3 eV in cubic III–V compounds, 0.5 in cubic II–VI ones and 0.9 in ZnO, so it can close a narrow gap that is really open. Real interfaces between families mix and dope each other, which is left out. Against the centre of the top levels in cells of 256 atoms, in r²SCAN without spin–orbit coupling, an alloy's valence edge was mostly within 0.04 eV, but up to 0.12 too low in alloys of very unlike anions, whose highest, partly localised level lay up to 0.18 above it. The small cell also mixes the valleys, so the conduction edge can lie 0.3 eV above the cell's lowest level, and is then uncertain by about 0.1.", "definition": "A barrier is the step in energy that a carrier meets in passing from the first layer into the second, as the mean of the superlattice's two interfaces. For electrons it is the second layer's conduction edge less the first's, and for holes the first layer's valence edge less the second's.", "barriers_eV": {"HSE06": {"electrons": 0.745, "holes": 1.531}, "HSE06 with spin–orbit coupling": {"electrons": 0.745, "holes": 1.443}}, "alignment_as_calculated": "of type I, with both carriers in the first layer", "first_layer": {"material": "InP", "cell": "four atoms", "unstrained_a_by_Vegards_law_A": 5.885, "mean_strain_in_plane_percent": 0.0, "strain_along_growth_axis_percent": -0.0, "mean_tensile_stress_in_plane_GPa": -0.0, "mean_bond_lengths_A": {"In–P": 2.548}, "band_gap_eV": {"HSE06": 1.411, "HSE06 with spin–orbit coupling": 1.384}, "HSE06_valleys_above_conduction_edge_eV": {"Γ": [0.0], "L": [0.81, 0.81, 0.81, 0.81], "X": [0.97, 0.97, 0.97], "Δ": [1.04, 1.04, 1.04]}, "r2SCAN_splitting_of_top_two_valence_bands_eV": 0.0, "structure_before_relaxing": {"cell_A": [[4.161, 0.0, 0.0], [0.0, 5.885, 0.0], [0.0, 0.0, 4.161]], "symbols": ["In", "P", "In", "P"], "positions_A": [[0.0, 0.0, 1.04], [0.0, 1.471, 3.121], [2.081, 2.942, 3.121], [2.081, 4.414, 1.04]]}, "structure_after_relaxing": {"cell_A": [[4.161, 0.0, 0.0], [0.0, 5.885, 0.0], [0.0, 0.0, 4.161]], "symbols": ["In", "P", "In", "P"], "positions_A": [[0.0, 0.0, 1.04], [0.0, 1.471, 3.121], [2.081, 2.942, 3.121], [2.081, 4.414, 1.04]]}}, "second_layer": {"material": "MgS0.125Se0.875", "cell": "one special quasirandom structure of 32 atoms", "unstrained_a_by_Vegards_law_A": 5.898, "mean_strain_in_plane_percent": -0.22, "strain_along_growth_axis_percent": 0.2, "mean_tensile_stress_in_plane_GPa": -0.2, "mean_bond_lengths_A": {"Mg–S": 2.472, "Mg–Se": 2.564}, "band_gap_eV": {"HSE06": 3.687, "HSE06 with spin–orbit coupling": 3.573}, "HSE06_valleys_above_conduction_edge_eV": {"Γ": [0.0], "X": [0.62, 0.62, 0.61], "Δ": [0.81, 0.8, 0.79], "L": [1.65, 1.65, 1.63, 1.63]}, "splitting_of_top_two_valence_bands_from_its_parents_under_this_strain_eV": 0.014, "small_cells_own_highest_level_above_the_valence_edge_eV": 0.003, "structure_before_relaxing": {"cell_A": [[8.323, 0.0, 0.0], [0.0, 11.77, 0.0], [0.0, 0.0, 8.352]], "symbols": ["Mg", "S", "Mg", "Se", "Mg", "Se", "Mg", "S", "Mg", "Se", "Mg", "Se", "Mg", "Se", "Mg", "Se", "Mg", "Se", "Mg", "Se", "Mg", "Se", "Mg", "Se", "Mg", "Se", "Mg", "Se", "Mg", "Se", "Mg", "Se"], "positions_A": [[0.0, 0.0, 1.044], [0.0, 1.471, 3.132], [2.081, 2.942, 3.132], [2.081, 4.414, 1.044], [0.0, 0.0, 5.22], [0.0, 1.471, 7.308], [2.081, 2.942, 7.308], [2.081, 4.414, 5.22], [0.0, 5.885, 1.044], [0.0, 7.356, 3.132], [2.081, 8.828, 3.132], [2.081, 10.299, 1.044], [0.0, 5.885, 5.22], [0.0, 7.356, 7.308], [2.081, 8.828, 7.308], [2.081, 10.299, 5.22], [4.161, 0.0, 1.044], [4.161, 1.471, 3.132], [6.242, 2.942, 3.132], [6.242, 4.414, 1.044], [4.161, 0.0, 5.22], [4.161, 1.471, 7.308], [6.242, 2.942, 7.308], [6.242, 4.414, 5.22], [4.161, 5.885, 1.044], [4.161, 7.356, 3.132], [6.242, 8.828, 3.132], [6.242, 10.299, 1.044], [4.161, 5.885, 5.22], [4.161, 7.356, 7.308], [6.242, 8.828, 7.308], [6.242, 10.299, 5.22]]}, "structure_after_relaxing": {"cell_A": [[8.323, 0.0, 0.0], [0.0, 11.77, 0.0], [0.0, 0.0, 8.357]], "symbols": ["Mg", "S", "Mg", "Se", "Mg", "Se", "Mg", "S", "Mg", "Se", "Mg", "Se", "Mg", "Se", "Mg", "Se", "Mg", "Se", "Mg", "Se", "Mg", "Se", "Mg", "Se", "Mg", "Se", "Mg", "Se", "Mg", "Se", "Mg", "Se"], "positions_A": [[0.004, 0.086, 1.102], [0.015, 1.485, 3.146], [2.01, 2.948, 3.204], [2.073, 4.378, 1.062], [0.002, 0.044, 5.155], [0.015, 1.48, 7.293], [2.078, 3.0, 7.253], [2.063, 4.394, 5.214], [0.005, 5.873, 1.034], [0.006, 7.334, 3.138], [2.081, 8.828, 3.13], [2.067, 10.324, 1.053], [0.059, 5.837, 5.219], [0.008, 7.338, 7.297], [2.08, 8.837, 7.315], [2.075, 10.312, 5.215], [4.159, 0.028, 1.067], [4.148, 1.511, 3.153], [6.314, 2.89, 3.147], [6.254, 4.383, 1.062], [4.161, 0.021, 5.226], [4.146, 1.491, 7.315], [6.244, 2.943, 7.309], [6.251, 4.403, 5.212], [4.161, 5.86, 1.047], [4.155, 7.33, 3.142], [6.241, 8.824, 3.133], [6.257, 10.324, 1.05], [4.092, 5.808, 5.208], [4.154, 7.324, 7.295], [6.243, 8.829, 7.308], [6.25, 10.314, 5.214]]}}, "superlattice_before_relaxing": {"cell_A": [[8.323, 0.0, 0.0], [0.0, 11.77, 0.0], [0.0, 0.0, 33.36]], "symbols": ["In", "P", "In", "P", "In", "P", "In", "P", "In", "P", "In", "P", "In", "P", "In", "P", "In", "P", "In", "P", "In", "P", "In", "P", "In", "P", "In", "P", "In", "P", "In", "P", "In", "P", "In", "P", "In", "P", "In", "P", "In", "P", "In", "P", "In", "P", "In", "P", "In", "P", "In", "P", "In", "P", "In", "P", "In", "P", "In", "P", "In", "P", "In", "P", "Mg", "S", "Mg", "Se", "Mg", "Se", "Mg", "S", "Mg", "Se", "Mg", "Se", "Mg", "Se", "Mg", "Se", "Mg", "Se", "Mg", "Se", "Mg", "Se", "Mg", "Se", "Mg", "Se", "Mg", "Se", "Mg", "Se", "Mg", "Se", "Mg", "S", "Mg", "Se", "Mg", "Se", "Mg", "S", "Mg", "Se", "Mg", "Se", "Mg", "Se", "Mg", "Se", "Mg", "Se", "Mg", "Se", "Mg", "Se", "Mg", "Se", "Mg", "Se", "Mg", "Se", "Mg", "Se", "Mg", "Se"], "positions_A": [[0.0, 0.0, 1.04], [0.0, 1.471, 3.121], [2.081, 2.942, 3.121], [2.081, 4.414, 1.04], [0.0, 0.0, 5.202], [0.0, 1.471, 7.282], [2.081, 2.942, 7.282], [2.081, 4.414, 5.202], [0.0, 0.0, 9.363], [0.0, 1.471, 11.444], [2.081, 2.942, 11.444], [2.081, 4.414, 9.363], [0.0, 0.0, 13.524], [0.0, 1.471, 15.605], [2.081, 2.942, 15.605], [2.081, 4.414, 13.524], [0.0, 5.885, 1.04], [0.0, 7.356, 3.121], [2.081, 8.828, 3.121], [2.081, 10.299, 1.04], [0.0, 5.885, 5.202], [0.0, 7.356, 7.282], [2.081, 8.828, 7.282], [2.081, 10.299, 5.202], [0.0, 5.885, 9.363], [0.0, 7.356, 11.444], [2.081, 8.828, 11.444], [2.081, 10.299, 9.363], [0.0, 5.885, 13.524], [0.0, 7.356, 15.605], [2.081, 8.828, 15.605], [2.081, 10.299, 13.524], [4.161, 0.0, 1.04], [4.161, 1.471, 3.121], [6.242, 2.942, 3.121], [6.242, 4.414, 1.04], [4.161, 0.0, 5.202], [4.161, 1.471, 7.282], [6.242, 2.942, 7.282], [6.242, 4.414, 5.202], [4.161, 0.0, 9.363], [4.161, 1.471, 11.444], [6.242, 2.942, 11.444], [6.242, 4.414, 9.363], [4.161, 0.0, 13.524], [4.161, 1.471, 15.605], [6.242, 2.942, 15.605], [6.242, 4.414, 13.524], [4.161, 5.885, 1.04], [4.161, 7.356, 3.121], [6.242, 8.828, 3.121], [6.242, 10.299, 1.04], [4.161, 5.885, 5.202], [4.161, 7.356, 7.282], [6.242, 8.828, 7.282], [6.242, 10.299, 5.202], [4.161, 5.885, 9.363], [4.161, 7.356, 11.444], [6.242, 8.828, 11.444], [6.242, 10.299, 9.363], [4.161, 5.885, 13.524], [4.161, 7.356, 15.605], [6.242, 8.828, 15.605], [6.242, 10.299, 13.524], [0.004, 0.086, 17.747], [0.015, 1.485, 19.791], [2.01, 2.948, 19.85], [2.073, 4.378, 17.707], [0.002, 0.044, 21.801], [0.015, 1.48, 23.938], [2.078, 3.0, 23.899], [2.063, 4.394, 21.859], [0.005, 5.873, 17.68], [0.006, 7.334, 19.783], [2.081, 8.828, 19.776], [2.067, 10.324, 17.698], [0.059, 5.837, 21.864], [0.008, 7.338, 23.942], [2.08, 8.837, 23.96], [2.075, 10.312, 21.86], [4.159, 0.028, 17.712], [4.148, 1.511, 19.798], [6.314, 2.89, 19.792], [6.254, 4.383, 17.707], [4.161, 0.021, 21.871], [4.146, 1.491, 23.961], [6.244, 2.943, 23.954], [6.251, 4.403, 21.857], [4.161, 5.86, 17.693], [4.155, 7.33, 19.787], [6.241, 8.824, 19.778], [6.257, 10.324, 17.695], [4.092, 5.808, 21.854], [4.154, 7.324, 23.94], [6.243, 8.829, 23.954], [6.25, 10.314, 21.859], [0.004, 0.086, 26.105], [0.015, 1.485, 28.148], [2.01, 2.948, 28.207], [2.073, 4.378, 26.064], [0.002, 0.044, 30.158], [0.015, 1.48, 32.295], [2.078, 3.0, 32.256], [2.063, 4.394, 30.216], [0.005, 5.873, 26.037], [0.006, 7.334, 28.14], [2.081, 8.828, 28.133], [2.067, 10.324, 26.055], [0.059, 5.837, 30.221], [0.008, 7.338, 32.3], [2.08, 8.837, 32.318], [2.075, 10.312, 30.218], [4.159, 0.028, 26.07], [4.148, 1.511, 28.155], [6.314, 2.89, 28.149], [6.254, 4.383, 26.064], [4.161, 0.021, 30.229], [4.146, 1.491, 32.318], [6.244, 2.943, 32.312], [6.251, 4.403, 30.215], [4.161, 5.86, 26.05], [4.155, 7.33, 28.144], [6.241, 8.824, 28.135], [6.257, 10.324, 26.053], [4.092, 5.808, 30.211], [4.154, 7.324, 32.298], [6.243, 8.829, 32.311], [6.25, 10.314, 30.217]]}, "superlattice_after_relaxing": {"cell_A": [[8.323, 0.0, 0.0], [0.0, 11.77, 0.0], [0.0, 0.0, 33.36]], "symbols": ["In", "P", "In", "P", "In", "P", "In", "P", "In", "P", "In", "P", "In", "P", "In", "P", "In", "P", "In", "P", "In", "P", "In", "P", "In", "P", "In", "P", "In", "P", "In", "P", "In", "P", "In", "P", "In", "P", "In", "P", "In", "P", "In", "P", "In", "P", "In", "P", "In", "P", "In", "P", "In", "P", "In", "P", "In", "P", "In", "P", "In", "P", "In", "P", "Mg", "S", "Mg", "Se", "Mg", "Se", "Mg", "S", "Mg", "Se", "Mg", "Se", "Mg", "Se", "Mg", "Se", "Mg", "Se", "Mg", "Se", "Mg", "Se", "Mg", "Se", "Mg", "Se", "Mg", "Se", "Mg", "Se", "Mg", "Se", "Mg", "S", "Mg", "Se", "Mg", "Se", "Mg", "S", "Mg", "Se", "Mg", "Se", "Mg", "Se", "Mg", "Se", "Mg", "Se", "Mg", "Se", "Mg", "Se", "Mg", "Se", "Mg", "Se", "Mg", "Se", "Mg", "Se", "Mg", "Se"], "positions_A": [[0.002, -0.048, 1.121], [-0.001, 1.528, 3.112], [2.08, 3.003, 3.083], [2.081, 4.414, 0.968], [0.0, 0.053, 5.199], [0.0, 1.521, 7.284], [2.08, 2.995, 7.275], [2.08, 4.459, 5.185], [0.0, 0.053, 9.371], [0.0, 1.517, 11.462], [2.08, 2.995, 11.448], [2.08, 4.462, 9.362], [0.001, 0.059, 13.562], [-0.001, 1.465, 15.681], [2.078, 2.888, 15.51], [2.082, 4.476, 13.531], [0.003, 5.837, 1.149], [-0.001, 7.422, 3.126], [2.08, 8.895, 3.101], [2.082, 10.296, 0.983], [0.001, 5.936, 5.202], [0.001, 7.406, 7.284], [2.081, 8.878, 7.28], [2.081, 10.348, 5.198], [0.0, 5.935, 9.366], [0.0, 7.404, 11.448], [2.081, 8.878, 11.442], [2.081, 10.35, 9.363], [0.0, 5.951, 13.546], [-0.001, 7.36, 15.659], [2.079, 8.785, 15.509], [2.082, 10.357, 13.522], [4.16, -0.046, 1.139], [4.163, 1.53, 3.124], [6.242, 3.006, 3.102], [6.242, 4.419, 0.994], [4.161, 0.052, 5.204], [4.161, 1.523, 7.284], [6.243, 2.993, 7.28], [6.242, 4.462, 5.198], [4.161, 0.052, 9.366], [4.161, 1.52, 11.449], [6.243, 2.993, 11.444], [6.243, 4.463, 9.363], [4.161, 0.063, 13.544], [4.163, 1.469, 15.656], [6.245, 2.89, 15.495], [6.241, 4.478, 13.52], [4.158, 5.841, 1.14], [4.162, 7.421, 3.122], [6.242, 8.898, 3.092], [6.24, 10.295, 0.967], [4.161, 5.936, 5.2], [4.161, 7.405, 7.284], [6.242, 8.878, 7.278], [6.242, 10.348, 5.194], [4.161, 5.935, 9.368], [4.161, 7.404, 11.452], [6.242, 8.878, 11.444], [6.242, 10.349, 9.362], [4.161, 5.956, 13.554], [4.162, 7.359, 15.675], [6.244, 8.789, 15.518], [6.241, 10.358, 13.525], [0.005, 0.076, 17.77], [0.015, 1.453, 19.826], [2.017, 2.895, 19.88], [2.071, 4.364, 17.759], [-0.0, 0.015, 21.822], [0.014, 1.445, 23.952], [2.075, 2.959, 23.902], [2.069, 4.353, 21.873], [0.003, 5.884, 17.675], [0.01, 7.285, 19.816], [2.081, 8.774, 19.796], [2.067, 10.298, 17.733], [0.063, 5.785, 21.885], [0.008, 7.3, 23.95], [2.076, 8.803, 23.958], [2.067, 10.276, 21.862], [4.159, 0.017, 17.693], [4.147, 1.459, 19.813], [6.306, 2.838, 19.803], [6.252, 4.368, 17.732], [4.161, -0.035, 21.879], [4.147, 1.453, 23.955], [6.246, 2.905, 23.954], [6.251, 4.361, 21.858], [4.159, 5.866, 17.689], [4.151, 7.284, 19.82], [6.241, 8.754, 19.812], [6.257, 10.296, 17.752], [4.096, 5.766, 21.877], [4.153, 7.295, 23.949], [6.246, 8.79, 23.953], [6.255, 10.275, 21.865], [0.008, 0.037, 26.103], [0.014, 1.452, 28.129], [2.017, 2.899, 28.182], [2.072, 4.347, 26.057], [0.0, 0.012, 30.126], [0.014, 1.465, 32.25], [2.077, 3.006, 32.252], [2.068, 4.346, 30.18], [0.003, 5.843, 26.046], [0.008, 7.295, 28.147], [2.082, 8.786, 28.12], [2.067, 10.282, 26.048], [0.062, 5.772, 30.206], [0.009, 7.312, 32.266], [2.079, 8.836, 32.313], [2.066, 10.277, 30.19], [4.155, -0.018, 26.052], [4.148, 1.459, 28.142], [6.306, 2.845, 28.127], [6.251, 4.353, 26.057], [4.162, -0.042, 30.207], [4.148, 1.471, 32.28], [6.246, 2.95, 32.33], [6.252, 4.351, 30.191], [4.158, 5.827, 26.051], [4.153, 7.292, 28.144], [6.241, 8.774, 28.124], [6.256, 10.282, 26.048], [4.096, 5.748, 30.189], [4.152, 7.307, 32.247], [6.243, 8.819, 32.299], [6.257, 10.276, 30.186]]}, "run_times": ["r²SCAN+rVV10 relaxation of a strained layer in VASP, 2 runs (4 to 32 atoms): 53 to 4,381 s each on 16 vCPUs (Intel Xeon).", "r²SCAN and HSE06 levels of a strained layer in VASP, 2 runs (4 to 32 atoms): 90 to 921 s each on 16 vCPUs (Intel Xeon).", "r²SCAN levels of a strained layer, without and with spin–orbit coupling, in VASP, 2 runs (4 to 32 atoms): 52 to 476 s each on 16 vCPUs (Intel Xeon).", "r²SCAN relaxation of the superlattice in VASP (128 atoms): 2,215 s on 60 vCPUs (Intel Xeon)."]}